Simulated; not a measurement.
{"formula": "Mg3Hg2Se5", "space_group": "I-4m2", "property": "quasiparticle band gap", "method": {"name": "G₀W₀ from r²SCAN, without phonons or spin–orbit coupling, but for the values that name the coupling", "program": "dft", "known_error": "In our tests on 16 semiconductors with heavy atoms, none an oxide, G₀W₀ from r²SCAN missed the measured band gap by 0.2 eV on average without spin–orbit coupling, and by 0.13 with it."}, "notes": ["For the gap with spin–orbit coupling, each band edge is moved as the coupling moves it in r²SCAN.", "The DFT code gives the quasiparticle levels, and our own scripts extrapolate them in plane waves and k-points and interpolate them onto a denser mesh of k-points.", "Coordinates of k are in the reciprocal axes of the conventional cell."], "caution": "Some of these results are doubtful; see the notes after them.", "structure": {"cell": {"a": 4.264, "c": 29.909}, "sites": [["Mg", "2a", 0, 0, 0], ["Mg", "4e", 0, 0, 0.4035], ["Hg", "4e", 0, 0, 0.1972], ["Se", "2c", 0, 0.5, 0.25], ["Se", "4f", 0, 0.5, 0.0483], ["Se", "4f", 0, 0.5, 0.6441]], "relaxed_in": "r²SCAN+rVV10", "starting_structure": "a calculated one, made by putting other elements into a structure from the Materials Project or the Crystallography Open Database and relaxing it with the learned potential PET-OMat"}, "values": {"band_gap_eV": 1.71, "gap_type": "direct, or nearly so", "valence_top_at": "Γ", "conduction_bottom_at": "Γ", "least_direct_gap_eV": 1.71, "numerical_error_eV": 0.07, "quasiparticle_weight_at_valence_top": 0.75, "quasiparticle_weight_at_conduction_bottom": 0.78, "gap_between_the_same_states_in_r²SCAN_eV": 1.01, "gap_between_the_same_states_with_bare_exchange_eV": 6.2, "band_gap_with_spin_orbit_eV": 1.64, "least_direct_gap_with_spin_orbit_eV": 1.64}, "ground_state": {"method": "r²SCAN+rVV10", "program": "dft", "energy_above_hull_meV_per_atom": 32, "band_gap_eV": 0.98, "band_gap_with_spin_orbit_eV": 0.9, "magnetic_order": "none"}, "notes_on_the_results": {"notes": ["G₀W₀ starts from r²SCAN without rVV10, whose gap on this structure is 1.01 eV.", "Other k-points, in another valley or along a flat band, lie so near an edge in energy that whether the gap is direct is too close to tell. Taken at face value, the valence band is 0.03 eV lower at a point near k = (0.1, 0, 1) than at Γ.", "On 49 k-points, with the screening and the empty bands cut off at 100 eV, G₀W₀'s gap is an unconverged 1.55 eV. Extrapolating the mesh, from 25 and 49 points, changes that by +0.05 eV. Extrapolating the basis, by runs with harder PAW files and cutoffs of up to 260 eV on a coarser mesh, and by a remainder that is fitted to higher cutoffs in small cells, changes it by +0.11 eV. The numerical error is about ±0.07 eV, mostly from the basis."]}, "run_times": {"this_property": ["G₀W₀@r²SCAN quasiparticle energies with their ground state, 3 runs (10 atoms): from 15 s (2×2×2 k-mesh, 692 bands, 100 eV screening cutoff) to 56 s (25 k-points, 692 bands, 100 eV screening cutoff) on 4 vCPUs (AMD EPYC), summing to 98 s.", "G₀W₀@r²SCAN quasiparticle energies with their ground state, 3 runs (10 atoms): from 25 s (2×2×2 k-mesh, 1,384 bands, 165 eV screening cutoff) to 93 s (2×2×2 k-mesh, 2,663 bands, 260 eV screening cutoff) on 16 vCPUs (AMD EPYC), summing to 2.7 min.", "r²SCAN+rVV10 single point with band energies, 2 runs (10 atoms, 100 k-points): 14 s (bands at 1 k-point) and 17 s (bands at 9 k-points) on 4 vCPUs (AMD EPYC).", "r²SCAN single point, 2 runs (10 atoms): 10 s (49 k-points) and 17 s (144 k-points) on 4 vCPUs (AMD EPYC).", "r²SCAN single point with band energies, 4 runs (10 atoms, 49 k-points): from 10 s (bands at 3 k-points) to 15 s (bands at 33 k-points) on 4 vCPUs (AMD EPYC), summing to 49 s.", "r²SCAN+SOC single point with band energies (10 atoms, 49 k-points, with a search for the band edges over many further k-points): 18 s on 16 vCPUs (AMD EPYC).", "r²SCAN single point with band energies (10 atoms, 49 k-points, bands at 1 k-point): 10 s on 4 vCPUs (AMD EPYC).", "Together these used 62 vCPU-minutes."]}}